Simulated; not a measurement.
{"material": "amorphous Ga₀.₈Al₀.₂O₁.₅ on GaN", "family": "amorphous insulators on GaN and silicon carbide", "design": {"channel": "GaN", "host": "Ga", "guest": "Al", "share": 0.2, "nitrogen": 0}, "what": "one periodic stack of amorphous Ga₀.₈Al₀.₂O₁.₅ and GaN(0001), with two interfaces", "formula": "Al10Ga160H18N120O84", "method": "Quenched from the melt with the learned potential PET-MAD, and partly relaxed in r²SCAN with the channel's inner planes held. The barriers use this stack's line-up, HSE06 edges for the channel, and dielectric-dependent PBE0 edges for the vibrating glass. The channel is two mirrored halves, whose backs are capped with hydrogen and face each other across a gap.", "check_against_measurements": {"summary": "Barriers for holes were compared with 18 photoemission values from three groups, mostly of simple oxides on GaN. A change of insulator within one group's values was 0.63 eV off, against 1.03 eV for predicting no change, but among the metal oxides alone it was hardly better than predicting no change. Barriers for electrons failed the same check (1.6 eV off, no better than no change), and oxynitrides, the interface's own dipole and the other properties are unchecked.", "properties": {"barrier for holes": {"bar": "missed, with an error in a change of 0.63 eV, where 0.5 was allowed and predicting no change gives 1.03", "least_change_taken_as_resolved": "0.65 eV"}}, "failed": {"barrier for electrons": "an error in a change of 1.63 eV, against a bar of 0.50 and 1.60 for predicting no change"}}, "known_limit": "Against 12 measured cases on GaN and SiC, ten of this method's conduction edges were within about 0.8 eV, as often high as low. MgO's was about 3 eV too low, and that of an oxide of Al and Ti 1.5 eV too high. So a change in the barrier for electrons between insulators was no better than predicting none.", "caveats": ["By our own rule, a cell is partly crystallised if its cations' strongest Bragg peak is over half a perfect crystal's. Glassy ones have 0.15 to 0.4 of it, and some lie between.", "The hybrid's gaps of these glasses can miss those of real films by about 2 eV either way. Silica's is 9.9 eV against a measured 8.9 (Afanas'ev and Stesmans, 2000), and MgO's barriers on GaN are 2.3 eV for holes and 0.1 for electrons, against a measured 1.2 and 2.8 (Supardan and colleagues, 2019)."], "against_photoemission": "This very pair wasn't compared. In the check's Ga₂O₃ on GaN, the insulator's conduction edge over the channel's valence edge is 0.38 eV below one group's measured value, and the barrier for holes is within 0.1 eV of one group's measured value. This design may miss by another amount.", "quench_ps": 13.8, "partly_crystallised": false, "strongest_bragg_peak_of_the_cations": 0.197, "barriers_ev": {"electrons": 0.22, "holes": 1.639}, "r2scan_gap_at_one_k_point_ev": 2.417, "largest_force_left_ev_angstrom": 0.049, "structure_from_learned_potential": {"lattice_angstrom": [[9.567, 5.524, 0.0], [-9.567, 5.524, 0.0], [0.0, 0.0, 45.813]], "sites_fractional": [["Ga", 0.0037, 0.4998, 0.6126], ["Ga", 0.1686, 0.832, 0.6097], ["Ga", 0.0036, 0.0057, 0.6113], ["Ga", 0.1789, 0.3386, 0.6111], ["Ga", 0.3344, 0.6699, 0.6143], ["Ga", 0.3341, 0.1661, 0.6134], ["Ga", 0.5078, 0.5098, 0.6133], ["Ga", 0.6761, 0.8381, 0.6136], ["Ga", 0.505, 0.0063, 0.6129], ["Ga", 0.672, 0.337, 0.6145], ["Ga", 0.8347, 0.6668, 0.6116], ["Ga", 0.8373, 0.1696, 0.6094], ["N", 0.1685, 0.6647, 0.5977], ["N", 0.3374, 0.0025, 0.598], ["N", 0.1731, 0.17, 0.5975], ["N", 0.3413, 0.5082, 0.598], ["N", 0.5047, 0.8373, 0.6009], ["N", 0.5031, 0.337, 0.6011], ["N", 0.6712, 0.6713, 0.5976], ["N", 0.8365, 0.0028, 0.597], ["N", 0.6687, 0.1712, 0.598], ["N", 0.8373, 0.4999, 0.5983], ["N", 0.0018, 0.836, 0.5988], ["N", 0.009, 0.3364, 0.5986], ["Ga", 0.1671, 0.6656, 0.5556], ["Ga", 0.3344, 0.001, 0.5557], ["Ga", 0.1677, 0.1671, 0.5555], ["Ga", 0.3349, 0.5018, 0.5559], ["Ga", 0.5006, 0.8336, 0.557], ["Ga", 0.5005, 0.3341, 0.5571], ["Ga", 0.6668, 0.6673, 0.5557], ["Ga", 0.8332, 0.9995, 0.5552], ["Ga", 0.6662, 0.1674, 0.5557], ["Ga", 0.8336, 0.4995, 0.556], ["Ga", 0.9996, 0.8335, 0.5558], ["Ga", 0.0018, 0.3344, 0.5557], ["N", 0.0, 0.5, 0.5418], ["N", 0.1667, 0.8333, 0.5418], ["N", 0.0, 0.0, 0.5418], ["N", 0.1667, 0.3333, 0.5418], ["N", 0.3333, 0.6667, 0.5418], ["N", 0.3333, 0.1667, 0.5418], ["N", 0.5, 0.5, 0.5418], ["N", 0.6667, 0.8333, 0.5418], ["N", 0.5, 0.0, 0.5418], ["N", 0.6667, 0.3333, 0.5418], ["N", 0.8333, 0.6667, 0.5418], ["N", 0.8333, 0.1667, 0.5418], ["Ga", 0.0, 0.5, 0.4991], ["Ga", 0.1667, 0.8333, 0.4991], ["Ga", 0.0, 0.0, 0.4991], ["Ga", 0.1667, 0.3333, 0.4991], ["Ga", 0.3333, 0.6667, 0.4991], ["Ga", 0.3333, 0.1667, 0.4991], ["Ga", 0.5, 0.5, 0.4991], ["Ga", 0.6667, 0.8333, 0.4991], ["Ga", 0.5, 0.0, 0.4991], ["Ga", 0.6667, 0.3333, 0.4991], ["Ga", 0.8333, 0.6667, 0.4991], ["Ga", 0.8333, 0.1667, 0.4991], ["N", 0.1667, 0.6667, 0.4851], ["N", 0.3333, 1.0, 0.4851], ["N", 0.1667, 0.1667, 0.4851], ["N", 0.3333, 0.5, 0.4851], ["N", 0.5, 0.8333, 0.4851], ["N", 0.5, 0.3333, 0.4851], ["N", 0.6667, 0.6667, 0.4851], ["N", 0.8333, 1.0, 0.4851], ["N", 0.6667, 0.1667, 0.4851], ["N", 0.8333, 0.5, 0.4851], ["N", 0.0, 0.8333, 0.4851], ["N", 1.0, 0.3333, 0.4851], ["Ga", 0.1667, 0.6667, 0.4424], ["Ga", 0.3333, 1.0, 0.4424], ["Ga", 0.1667, 0.1667, 0.4424], ["Ga", 0.3333, 0.5, 0.4424], ["Ga", 0.5, 0.8333, 0.4424], ["Ga", 0.5, 0.3333, 0.4424], ["Ga", 0.6667, 0.6667, 0.4424], ["Ga", 0.8333, 1.0, 0.4424], ["Ga", 0.6667, 0.1667, 0.4424], ["Ga", 0.8333, 0.5, 0.4424], ["Ga", 0.0, 0.8333, 0.4424], ["Ga", 1.0, 0.3333, 0.4424], ["N", 0.0, 0.5, 0.4284], ["N", 0.1667, 0.8333, 0.4284], ["N", 0.0, 0.0, 0.4284], ["N", 0.1667, 0.3333, 0.4284], ["N", 0.3333, 0.6667, 0.4284], ["N", 0.3333, 0.1667, 0.4284], ["N", 0.5, 0.5, 0.4284], ["N", 0.6667, 0.8333, 0.4284], ["N", 0.5, 0.0, 0.4284], ["N", 0.6667, 0.3333, 0.4284], ["N", 0.8333, 0.6667, 0.4284], ["N", 0.8333, 0.1667, 0.4284], ["Ga", 0.0, 0.5, 0.3857], ["Ga", 0.1667, 0.8333, 0.3857], ["Ga", 0.0, 0.0, 0.3857], ["Ga", 0.1667, 0.3333, 0.3857], ["Ga", 0.3333, 0.6667, 0.3857], ["Ga", 0.3333, 0.1667, 0.3857], ["Ga", 0.5, 0.5, 0.3857], ["Ga", 0.6667, 0.8333, 0.3857], ["Ga", 0.5, 0.0, 0.3857], ["Ga", 0.6667, 0.3333, 0.3857], ["Ga", 0.8333, 0.6667, 0.3857], ["Ga", 0.8333, 0.1667, 0.3857], ["N", 0.1667, 0.6667, 0.3717], ["N", 0.3333, 1.0, 0.3717], ["N", 0.1667, 0.1667, 0.3717], ["N", 0.3333, 0.5, 0.3717], ["N", 0.5, 0.8333, 0.3717], ["N", 0.5, 0.3333, 0.3717], ["N", 0.6667, 0.6667, 0.3717], ["N", 0.8333, 1.0, 0.3717], ["N", 0.6667, 0.1667, 0.3717], ["N", 0.8333, 0.5, 0.3717], ["N", 0.0, 0.8333, 0.3717], ["N", 1.0, 0.3333, 0.3717], ["H", 0.3333, 1.0, 0.3494], ["H", 0.1667, 0.1667, 0.3494], ["H", 0.3333, 0.5, 0.3494], ["H", 0.5, 0.8333, 0.3494], ["H", 0.6667, 0.6667, 0.3494], ["H", 0.6667, 0.1667, 0.3494], ["H", 0.8333, 0.5, 0.3494], ["H", 0.0, 0.8333, 0.3494], ["H", 1.0, 0.3333, 0.3494], ["Ga", 0.9951, 0.4969, 0.0015], ["Ga", 0.1711, 0.826, 0.9985], ["Ga", 0.9982, 0.0013, 0.9997], ["Ga", 0.1636, 0.3315, 0.0011], ["Ga", 0.3294, 0.6609, 0.9975], ["Ga", 0.3221, 0.1575, 0.9996], ["Ga", 0.4917, 0.4917, 0.0012], ["Ga", 0.664, 0.8285, 0.9988], ["Ga", 0.4934, 0.9994, 0.9988], ["Ga", 0.6635, 0.331, 0.0021], ["Ga", 0.8284, 0.6592, 0.9988], ["Ga", 0.8271, 0.1607, 0.0026], ["N", 0.1667, 0.6608, 0.0145], ["N", 0.3299, 0.9969, 0.0147], ["N", 0.1619, 0.165, 0.0148], ["N", 0.3298, 0.4981, 0.0142], ["N", 0.4969, 0.8318, 0.0113], ["N", 0.4921, 0.3243, 0.014], ["N", 0.6613, 0.6611, 0.0138], ["N", 0.828, 0.9937, 0.0147], ["N", 0.6612, 0.1628, 0.0145], ["N", 0.8273, 0.4975, 0.0155], ["N", 0.0001, 0.8295, 0.0108], ["N", 0.9952, 0.3293, 0.0144], ["Ga", 0.1677, 0.6666, 0.0564], ["Ga", 0.3332, 0.9997, 0.0565], ["Ga", 0.1665, 0.1665, 0.0568], ["Ga", 0.333, 0.5005, 0.0566], ["Ga", 0.4995, 0.8332, 0.0553], ["Ga", 0.4985, 0.3317, 0.0566], ["Ga", 0.6663, 0.6662, 0.0563], ["Ga", 0.8326, 0.9986, 0.0568], ["Ga", 0.6655, 0.1658, 0.0569], ["Ga", 0.8328, 0.5003, 0.0572], ["Ga", 0.0006, 0.8327, 0.0553], ["Ga", 0.9998, 0.3333, 0.0569], ["N", 0.0, 0.5, 0.0707], ["N", 0.1667, 0.8333, 0.0707], ["N", 0.0, 0.0, 0.0707], ["N", 0.1667, 0.3333, 0.0707], ["N", 0.3333, 0.6667, 0.0707], ["N", 0.3333, 0.1667, 0.0707], ["N", 0.5, 0.5, 0.0707], ["N", 0.6667, 0.8333, 0.0707], ["N", 0.5, 0.0, 0.0707], ["N", 0.6667, 0.3333, 0.0707], ["N", 0.8333, 0.6667, 0.0707], ["N", 0.8333, 0.1667, 0.0707], ["Ga", 0.0, 0.5, 0.1134], ["Ga", 0.1667, 0.8333, 0.1134], ["Ga", 0.0, 0.0, 0.1134], ["Ga", 0.1667, 0.3333, 0.1134], ["Ga", 0.3333, 0.6667, 0.1134], ["Ga", 0.3333, 0.1667, 0.1134], ["Ga", 0.5, 0.5, 0.1134], ["Ga", 0.6667, 0.8333, 0.1134], ["Ga", 0.5, 0.0, 0.1134], ["Ga", 0.6667, 0.3333, 0.1134], ["Ga", 0.8333, 0.6667, 0.1134], ["Ga", 0.8333, 0.1667, 0.1134], ["N", 0.1667, 0.6667, 0.1274], ["N", 0.3333, 1.0, 0.1274], ["N", 0.1667, 0.1667, 0.1274], ["N", 0.3333, 0.5, 0.1274], ["N", 0.5, 0.8333, 0.1274], ["N", 0.5, 0.3333, 0.1274], ["N", 0.6667, 0.6667, 0.1274], ["N", 0.8333, 1.0, 0.1274], ["N", 0.6667, 0.1667, 0.1274], ["N", 0.8333, 0.5, 0.1274], ["N", 0.0, 0.8333, 0.1274], ["N", 1.0, 0.3333, 0.1274], ["Ga", 0.1667, 0.6667, 0.1701], ["Ga", 0.3333, 1.0, 0.1701], ["Ga", 0.1667, 0.1667, 0.1701], ["Ga", 0.3333, 0.5, 0.1701], ["Ga", 0.5, 0.8333, 0.1701], ["Ga", 0.5, 0.3333, 0.1701], ["Ga", 0.6667, 0.6667, 0.1701], ["Ga", 0.8333, 1.0, 0.1701], ["Ga", 0.6667, 0.1667, 0.1701], ["Ga", 0.8333, 0.5, 0.1701], ["Ga", 0.0, 0.8333, 0.1701], ["Ga", 1.0, 0.3333, 0.1701], ["N", 0.0, 0.5, 0.184], ["N", 0.1667, 0.8333, 0.184], ["N", 0.0, 0.0, 0.184], ["N", 0.1667, 0.3333, 0.184], ["N", 0.3333, 0.6667, 0.184], ["N", 0.3333, 0.1667, 0.184], ["N", 0.5, 0.5, 0.184], ["N", 0.6667, 0.8333, 0.184], ["N", 0.5, 0.0, 0.184], ["N", 0.6667, 0.3333, 0.184], ["N", 0.8333, 0.6667, 0.184], ["N", 0.8333, 0.1667, 0.184], ["Ga", 0.0, 0.5, 0.2268], ["Ga", 0.1667, 0.8333, 0.2268], ["Ga", 0.0, 0.0, 0.2268], ["Ga", 0.1667, 0.3333, 0.2268], ["Ga", 0.3333, 0.6667, 0.2268], ["Ga", 0.3333, 0.1667, 0.2268], ["Ga", 0.5, 0.5, 0.2268], ["Ga", 0.6667, 0.8333, 0.2268], ["Ga", 0.5, 0.0, 0.2268], ["Ga", 0.6667, 0.3333, 0.2268], ["Ga", 0.8333, 0.6667, 0.2268], ["Ga", 0.8333, 0.1667, 0.2268], ["N", 0.1667, 0.6667, 0.2407], ["N", 0.3333, 1.0, 0.2407], ["N", 0.1667, 0.1667, 0.2407], ["N", 0.3333, 0.5, 0.2407], ["N", 0.5, 0.8333, 0.2407], ["N", 0.5, 0.3333, 0.2407], ["N", 0.6667, 0.6667, 0.2407], ["N", 0.8333, 1.0, 0.2407], ["N", 0.6667, 0.1667, 0.2407], ["N", 0.8333, 0.5, 0.2407], ["N", 0.0, 0.8333, 0.2407], ["N", 1.0, 0.3333, 0.2407], ["H", 0.3333, 1.0, 0.263], ["H", 0.1667, 0.1667, 0.263], ["H", 0.3333, 0.5, 0.263], ["H", 0.5, 0.8333, 0.263], ["H", 0.6667, 0.6667, 0.263], ["H", 0.6667, 0.1667, 0.263], ["H", 0.8333, 0.5, 0.263], ["H", 0.0, 0.8333, 0.263], ["H", 1.0, 0.3333, 0.263], ["O", 0.4491, 0.3571, 0.8607], ["Ga", 0.6841, 0.1665, 0.6714], ["O", 0.0629, 0.2977, 0.8048], ["O", 0.7161, 0.0482, 0.6967], ["O", 0.4994, 0.0282, 0.8609], ["O", 0.1696, 0.6176, 0.9128], ["Ga", 0.1661, 0.1825, 0.6708], ["Al", 0.7434, 0.3846, 0.8901], ["Ga", 0.3203, 0.4653, 0.9376], ["O", 0.6561, 0.2813, 0.7583], ["Ga", 0.5585, 0.3242, 0.8336], ["Al", 0.2993, 0.7531, 0.9337], ["Ga", 0.0325, 0.8221, 0.8301], ["O", 0.5172, 0.5578, 0.6532], ["O", 0.9815, 0.5403, 0.9646], ["Ga", 0.9616, 0.0983, 0.8407], ["Ga", 0.5439, 0.5165, 0.8839], ["Ga", 0.9985, 0.4955, 0.9291], ["O", 0.4886, 0.5838, 0.9139], ["Ga", 0.6897, 0.6869, 0.6731], ["Ga", 0.5644, 0.5911, 0.8165], ["Ga", 0.0128, 0.3835, 0.6828], ["Ga", 0.0358, 0.0051, 0.7299], ["O", 0.9086, 0.7426, 0.7984], ["O", 0.2826, 0.8875, 0.6986], ["Ga", 0.2444, 0.8789, 0.7374], ["Ga", 0.6355, 0.4794, 0.9455], ["O", 0.8267, 0.1681, 0.6491], ["O", 0.1205, 0.1537, 0.7582], ["O", 0.2943, 0.8942, 0.9099], ["O", 0.8651, 0.2337, 0.7589], ["O", 0.7379, 0.6559, 0.7541], ["O", 0.1658, 0.5694, 0.8033], ["O", 0.1287, 0.2193, 0.857], ["Ga", 0.7407, 0.227, 0.7871], ["O", 0.2933, 0.7401, 0.7455], ["O", 0.3554, 0.4834, 0.7064], ["Ga", 0.014, 0.4209, 0.8235], ["O", 0.1995, 0.8286, 0.6488], ["Ga", 0.1157, 0.049, 0.9262], ["O", 0.6405, 0.6425, 0.8548], ["O", 0.1908, 0.4174, 0.7519], ["O", 0.244, 0.3796, 0.9012], ["O", 0.0578, 0.8484, 0.7385], ["Ga", 0.9829, 0.1981, 0.943], ["Al", 0.4534, 0.7899, 0.7644], ["O", 0.64, 0.45, 0.906], ["Ga", 0.3353, 0.0118, 0.9405], ["Al", 0.2793, 0.5731, 0.7303], ["O", 0.8007, 0.6291, 0.6504], ["Ga", 0.2537, 0.3026, 0.7331], ["O", 0.8577, 0.044, 0.8067], ["Al", 0.8193, 0.5062, 0.6747], ["O", 0.3703, 0.0316, 0.7613], ["O", 0.0175, 0.1295, 0.9091], ["Ga", 0.8541, 0.8295, 0.9401], ["O", 0.6858, 0.8284, 0.9585], ["O", 0.2058, 0.1468, 0.7081], ["O", 0.9733, 0.024, 0.9605], ["O", 0.8362, 0.3556, 0.6984], ["O", 0.309, 0.642, 0.6544], ["Ga", 0.0951, 0.6116, 0.8759], ["Ga", 0.8245, 0.5468, 0.79], ["O", 0.8759, 0.1799, 0.8628], ["O", 0.9111, 0.5219, 0.8965], ["O", 0.8173, 0.1679, 0.9619], ["O", 0.2379, 0.3545, 0.6505], ["O", 0.0184, 0.8601, 0.9254], ["Ga", 0.9684, 0.1543, 0.775], ["O", 0.9997, 0.5015, 0.6535], ["O", 0.4412, 0.63, 0.7539], ["O", 0.0302, 0.2334, 0.6899], ["Al", 0.8062, 0.8015, 0.7784], ["Ga", 0.1525, 0.6879, 0.6776], ["O", 0.2618, 0.0995, 0.9615], ["Ga", 0.2364, 0.4506, 0.7913], ["O", 0.288, 0.7381, 0.8612], ["Ga", 0.86, 0.039, 0.6722], ["O", 0.669, 0.3415, 0.9609], ["Ga", 0.655, 0.9309, 0.812], ["O", 0.1587, 0.3324, 0.9606], ["Al", 0.4007, 0.885, 0.8824], ["Al", 0.3262, 0.9868, 0.6664], ["O", 0.5019, 0.0418, 0.6539], ["Ga", 0.2435, 0.7359, 0.8229], ["Ga", 0.2773, 0.2508, 0.8803], ["O", 0.4697, 0.8308, 0.9127], ["O", 0.6161, 0.9266, 0.7559], ["Ga", 0.8298, 0.36, 0.7377], ["O", 0.853, 0.4003, 0.8057], ["O", 0.3824, 0.483, 0.8129], ["O", 0.659, 0.7677, 0.8002], ["O", 0.7171, 0.5564, 0.7021], ["O", 0.467, 0.4513, 0.961], ["O", 0.2981, 0.124, 0.6535], ["O", 0.51, 0.0523, 0.9584], ["Ga", 0.413, 0.0101, 0.803], ["O", 0.7294, 0.8536, 0.6523], ["O", 0.6923, 0.3133, 0.8549], ["Ga", 0.7174, 0.9183, 0.7242], ["O", 0.2831, 0.13, 0.9056], ["O", 0.0701, 0.4416, 0.8613], ["O", 0.6923, 0.2157, 0.905], ["O", 0.6219, 0.083, 0.8091], ["O", 0.9433, 0.9122, 0.8484], ["O", 0.0351, 0.6662, 0.8425], ["Ga", 0.5598, 0.5744, 0.7325], ["Ga", 0.5824, 0.7691, 0.9248], ["O", 0.0132, 0.0506, 0.65], ["O", 0.3406, 0.6369, 0.9565], ["Ga", 0.762, 0.8291, 0.8656], ["O", 0.6946, 0.3365, 0.6552], ["O", 0.6492, 0.4824, 0.8083], ["O", 0.1541, 0.5474, 0.702], ["O", 0.9761, 0.6474, 0.6934], ["O", 0.8712, 0.952, 0.7568], ["O", 0.6709, 0.9196, 0.8523], ["O", 0.9778, 0.3294, 0.9175], ["O", 0.6188, 0.7317, 0.7074], ["O", 0.4538, 0.1981, 0.8051], ["O", 0.8983, 0.538, 0.7532], ["Ga", 0.6794, 0.1901, 0.9442], ["Al", 0.0538, 0.2943, 0.8855], ["O", 0.7839, 0.6475, 0.9587], ["Ga", 0.8892, 0.6681, 0.7266], ["O", 0.424, 0.8346, 0.8011], ["Ga", 0.6872, 0.1266, 0.8656], ["Ga", 0.4698, 0.2321, 0.7637], ["O", 0.4405, 0.3647, 0.7463], ["O", 0.7498, 0.8177, 0.9053], ["Al", 0.3537, 0.5185, 0.6683], ["O", 0.8872, 0.9424, 0.7034], ["O", 0.26, 0.8345, 0.9635], ["O", 0.2233, 0.8956, 0.8163]]}, "structure_after_r2scan": {"lattice_angstrom": [[9.567, 5.524, 0.0], [-9.567, 5.524, 0.0], [0.0, 0.0, 45.813]], "sites_fractional": [["Ga", 0.0042, 0.5007, 0.6129], ["Ga", 0.1679, 0.8315, 0.6095], ["Ga", 0.0024, 0.0048, 0.612], ["Ga", 0.1782, 0.3377, 0.6106], ["Ga", 0.3345, 0.6691, 0.6137], ["Ga", 0.3338, 0.1656, 0.613], ["Ga", 0.5071, 0.5089, 0.6122], ["Ga", 0.6776, 0.8395, 0.6137], ["Ga", 0.5044, 0.0057, 0.6123], ["Ga", 0.6719, 0.3371, 0.6143], ["Ga", 0.8344, 0.6657, 0.6116], ["Ga", 0.8374, 0.1698, 0.6091], ["N", 0.1684, 0.6649, 0.5976], ["N", 0.3368, 0.0017, 0.5978], ["N", 0.1716, 0.1682, 0.5975], ["N", 0.3407, 0.5072, 0.5975], ["N", 0.5055, 0.8373, 0.6007], ["N", 0.503, 0.3362, 0.6007], ["N", 0.672, 0.6719, 0.5976], ["N", 0.8377, 0.0037, 0.5969], ["N", 0.6686, 0.1714, 0.5979], ["N", 0.8376, 0.4996, 0.5984], ["N", 0.0011, 0.8356, 0.599], ["N", 0.0089, 0.3374, 0.5986], ["Ga", 0.167, 0.6655, 0.5555], ["Ga", 0.3343, 0.0009, 0.5555], ["Ga", 0.1673, 0.1666, 0.5555], ["Ga", 0.3347, 0.5016, 0.5556], ["Ga", 0.5009, 0.8336, 0.5569], ["Ga", 0.5006, 0.3338, 0.5568], ["Ga", 0.6672, 0.6677, 0.5557], ["Ga", 0.8335, 0.9996, 0.5552], ["Ga", 0.6662, 0.1675, 0.5556], ["Ga", 0.8337, 0.4995, 0.556], ["Ga", 0.9995, 0.8336, 0.5559], ["Ga", 0.0018, 0.3347, 0.5557], ["N", 0.0, 0.5, 0.5418], ["N", 0.1667, 0.8333, 0.5418], ["N", 0.0, 0.0, 0.5418], ["N", 0.1667, 0.3333, 0.5418], ["N", 0.3333, 0.6667, 0.5418], ["N", 0.3333, 0.1667, 0.5418], ["N", 0.5, 0.5, 0.5418], ["N", 0.6667, 0.8333, 0.5418], ["N", 0.5, 0.0, 0.5418], ["N", 0.6667, 0.3333, 0.5418], ["N", 0.8333, 0.6667, 0.5418], ["N", 0.8333, 0.1667, 0.5418], ["Ga", 0.0, 0.5, 0.4991], ["Ga", 0.1667, 0.8333, 0.4991], ["Ga", 0.0, 0.0, 0.4991], ["Ga", 0.1667, 0.3333, 0.4991], ["Ga", 0.3333, 0.6667, 0.4991], ["Ga", 0.3333, 0.1667, 0.4991], ["Ga", 0.5, 0.5, 0.4991], ["Ga", 0.6667, 0.8333, 0.4991], ["Ga", 0.5, 0.0, 0.4991], ["Ga", 0.6667, 0.3333, 0.4991], ["Ga", 0.8333, 0.6667, 0.4991], ["Ga", 0.8333, 0.1667, 0.4991], ["N", 0.1667, 0.6667, 0.4851], ["N", 0.3333, 1.0, 0.4851], ["N", 0.1667, 0.1667, 0.4851], ["N", 0.3333, 0.5, 0.4851], ["N", 0.5, 0.8333, 0.4851], ["N", 0.5, 0.3333, 0.4851], ["N", 0.6667, 0.6667, 0.4851], ["N", 0.8333, 1.0, 0.4851], ["N", 0.6667, 0.1667, 0.4851], ["N", 0.8333, 0.5, 0.4851], ["N", 0.0, 0.8333, 0.4851], ["N", 1.0, 0.3333, 0.4851], ["Ga", 0.1667, 0.6667, 0.4424], ["Ga", 0.3333, 1.0, 0.4424], ["Ga", 0.1667, 0.1667, 0.4424], ["Ga", 0.3333, 0.5, 0.4424], ["Ga", 0.5, 0.8333, 0.4424], ["Ga", 0.5, 0.3333, 0.4424], ["Ga", 0.6667, 0.6667, 0.4424], ["Ga", 0.8333, 1.0, 0.4424], ["Ga", 0.6667, 0.1667, 0.4424], ["Ga", 0.8333, 0.5, 0.4424], ["Ga", 0.0, 0.8333, 0.4424], ["Ga", 1.0, 0.3333, 0.4424], ["N", 0.0, 0.5, 0.4284], ["N", 0.1667, 0.8333, 0.4284], ["N", 0.0, 0.0, 0.4284], ["N", 0.1667, 0.3333, 0.4284], ["N", 0.3333, 0.6667, 0.4284], ["N", 0.3333, 0.1667, 0.4284], ["N", 0.5, 0.5, 0.4284], ["N", 0.6667, 0.8333, 0.4284], ["N", 0.5, 0.0, 0.4284], ["N", 0.6667, 0.3333, 0.4284], ["N", 0.8333, 0.6667, 0.4284], ["N", 0.8333, 0.1667, 0.4284], ["Ga", 0.0, 0.5, 0.3857], ["Ga", 0.1667, 0.8333, 0.3857], ["Ga", 0.0, 0.0, 0.3857], ["Ga", 0.1667, 0.3333, 0.3857], ["Ga", 0.3333, 0.6667, 0.3857], ["Ga", 0.3333, 0.1667, 0.3857], ["Ga", 0.5, 0.5, 0.3857], ["Ga", 0.6667, 0.8333, 0.3857], ["Ga", 0.5, 0.0, 0.3857], ["Ga", 0.6667, 0.3333, 0.3857], ["Ga", 0.8333, 0.6667, 0.3857], ["Ga", 0.8333, 0.1667, 0.3857], ["N", 0.1667, 0.6667, 0.3717], ["N", 0.3333, 1.0, 0.3717], ["N", 0.1667, 0.1667, 0.3717], ["N", 0.3333, 0.5, 0.3717], ["N", 0.5, 0.8333, 0.3717], ["N", 0.5, 0.3333, 0.3717], ["N", 0.6667, 0.6667, 0.3717], ["N", 0.8333, 1.0, 0.3717], ["N", 0.6667, 0.1667, 0.3717], ["N", 0.8333, 0.5, 0.3717], ["N", 0.0, 0.8333, 0.3717], ["N", 1.0, 0.3333, 0.3717], ["H", 0.3333, 1.0, 0.3494], ["H", 0.1667, 0.1667, 0.3494], ["H", 0.3333, 0.5, 0.3494], ["H", 0.5, 0.8333, 0.3494], ["H", 0.6667, 0.6667, 0.3494], ["H", 0.6667, 0.1667, 0.3494], ["H", 0.8333, 0.5, 0.3494], ["H", 0.0, 0.8333, 0.3494], ["H", 1.0, 0.3333, 0.3494], ["Ga", 0.9948, 0.4982, 0.0015], ["Ga", 0.1708, 0.8268, 0.9987], ["Ga", 0.9977, 0.0024, 0.0004], ["Ga", 0.1635, 0.3324, 0.0011], ["Ga", 0.3287, 0.6613, 0.998], ["Ga", 0.3217, 0.1587, 0.9995], ["Ga", 0.4909, 0.4936, 0.0012], ["Ga", 0.664, 0.8296, 0.9988], ["Ga", 0.4929, 0.0008, 0.9988], ["Ga", 0.6625, 0.3334, 0.0028], ["Ga", 0.8284, 0.6602, 0.9995], ["Ga", 0.8263, 0.1618, 0.0028], ["N", 0.1662, 0.6618, 0.0147], ["N", 0.3295, 0.9982, 0.0147], ["N", 0.1623, 0.1662, 0.0149], ["N", 0.3291, 0.4986, 0.0145], ["N", 0.4968, 0.833, 0.0113], ["N", 0.4909, 0.3262, 0.0141], ["N", 0.6608, 0.6622, 0.0139], ["N", 0.8271, 0.9948, 0.0148], ["N", 0.6606, 0.1644, 0.0146], ["N", 0.8278, 0.4987, 0.0158], ["N", 0.0001, 0.8308, 0.0111], ["N", 0.9952, 0.3303, 0.0144], ["Ga", 0.1675, 0.6666, 0.0566], ["Ga", 0.3332, 0.0, 0.0566], ["Ga", 0.1666, 0.1668, 0.0569], ["Ga", 0.3328, 0.5005, 0.0568], ["Ga", 0.4995, 0.8334, 0.0554], ["Ga", 0.4981, 0.332, 0.0567], ["Ga", 0.6661, 0.6664, 0.0564], ["Ga", 0.8323, 0.9987, 0.057], ["Ga", 0.6652, 0.1659, 0.0571], ["Ga", 0.833, 0.5005, 0.0575], ["Ga", 0.0006, 0.8328, 0.0555], ["Ga", 0.9999, 0.3335, 0.0569], ["N", 0.0, 0.5, 0.0707], ["N", 0.1667, 0.8333, 0.0707], ["N", 0.0, 0.0, 0.0707], ["N", 0.1667, 0.3333, 0.0707], ["N", 0.3333, 0.6667, 0.0707], ["N", 0.3333, 0.1667, 0.0707], ["N", 0.5, 0.5, 0.0707], ["N", 0.6667, 0.8333, 0.0707], ["N", 0.5, 0.0, 0.0707], ["N", 0.6667, 0.3333, 0.0707], ["N", 0.8333, 0.6667, 0.0707], ["N", 0.8333, 0.1667, 0.0707], ["Ga", 0.0, 0.5, 0.1134], ["Ga", 0.1667, 0.8333, 0.1134], ["Ga", 0.0, 0.0, 0.1134], ["Ga", 0.1667, 0.3333, 0.1134], ["Ga", 0.3333, 0.6667, 0.1134], ["Ga", 0.3333, 0.1667, 0.1134], ["Ga", 0.5, 0.5, 0.1134], ["Ga", 0.6667, 0.8333, 0.1134], ["Ga", 0.5, 0.0, 0.1134], ["Ga", 0.6667, 0.3333, 0.1134], ["Ga", 0.8333, 0.6667, 0.1134], ["Ga", 0.8333, 0.1667, 0.1134], ["N", 0.1667, 0.6667, 0.1274], ["N", 0.3333, 1.0, 0.1274], ["N", 0.1667, 0.1667, 0.1274], ["N", 0.3333, 0.5, 0.1274], ["N", 0.5, 0.8333, 0.1274], ["N", 0.5, 0.3333, 0.1274], ["N", 0.6667, 0.6667, 0.1274], ["N", 0.8333, 1.0, 0.1274], ["N", 0.6667, 0.1667, 0.1274], ["N", 0.8333, 0.5, 0.1274], ["N", 0.0, 0.8333, 0.1274], ["N", 1.0, 0.3333, 0.1274], ["Ga", 0.1667, 0.6667, 0.1701], ["Ga", 0.3333, 1.0, 0.1701], ["Ga", 0.1667, 0.1667, 0.1701], ["Ga", 0.3333, 0.5, 0.1701], ["Ga", 0.5, 0.8333, 0.1701], ["Ga", 0.5, 0.3333, 0.1701], ["Ga", 0.6667, 0.6667, 0.1701], ["Ga", 0.8333, 1.0, 0.1701], ["Ga", 0.6667, 0.1667, 0.1701], ["Ga", 0.8333, 0.5, 0.1701], ["Ga", 0.0, 0.8333, 0.1701], ["Ga", 1.0, 0.3333, 0.1701], ["N", 0.0, 0.5, 0.184], ["N", 0.1667, 0.8333, 0.184], ["N", 0.0, 0.0, 0.184], ["N", 0.1667, 0.3333, 0.184], ["N", 0.3333, 0.6667, 0.184], ["N", 0.3333, 0.1667, 0.184], ["N", 0.5, 0.5, 0.184], ["N", 0.6667, 0.8333, 0.184], ["N", 0.5, 0.0, 0.184], ["N", 0.6667, 0.3333, 0.184], ["N", 0.8333, 0.6667, 0.184], ["N", 0.8333, 0.1667, 0.184], ["Ga", 0.0, 0.5, 0.2268], ["Ga", 0.1667, 0.8333, 0.2268], ["Ga", 0.0, 0.0, 0.2268], ["Ga", 0.1667, 0.3333, 0.2268], ["Ga", 0.3333, 0.6667, 0.2268], ["Ga", 0.3333, 0.1667, 0.2268], ["Ga", 0.5, 0.5, 0.2268], ["Ga", 0.6667, 0.8333, 0.2268], ["Ga", 0.5, 0.0, 0.2268], ["Ga", 0.6667, 0.3333, 0.2268], ["Ga", 0.8333, 0.6667, 0.2268], ["Ga", 0.8333, 0.1667, 0.2268], ["N", 0.1667, 0.6667, 0.2407], ["N", 0.3333, 1.0, 0.2407], ["N", 0.1667, 0.1667, 0.2407], ["N", 0.3333, 0.5, 0.2407], ["N", 0.5, 0.8333, 0.2407], ["N", 0.5, 0.3333, 0.2407], ["N", 0.6667, 0.6667, 0.2407], ["N", 0.8333, 1.0, 0.2407], ["N", 0.6667, 0.1667, 0.2407], ["N", 0.8333, 0.5, 0.2407], ["N", 0.0, 0.8333, 0.2407], ["N", 1.0, 0.3333, 0.2407], ["H", 0.3333, 1.0, 0.263], ["H", 0.1667, 0.1667, 0.263], ["H", 0.3333, 0.5, 0.263], ["H", 0.5, 0.8333, 0.263], ["H", 0.6667, 0.6667, 0.263], ["H", 0.6667, 0.1667, 0.263], ["H", 0.8333, 0.5, 0.263], ["H", 0.0, 0.8333, 0.263], ["H", 1.0, 0.3333, 0.263], ["O", 0.4341, 0.3463, 0.8603], ["Ga", 0.6811, 0.1661, 0.6701], ["O", 0.0831, 0.3036, 0.8043], ["O", 0.7094, 0.0489, 0.6953], ["O", 0.5231, 0.0197, 0.8628], ["O", 0.1747, 0.6193, 0.9131], ["Ga", 0.1694, 0.1825, 0.6703], ["Al", 0.7445, 0.4065, 0.8908], ["Ga", 0.315, 0.4651, 0.9371], ["O", 0.6652, 0.2744, 0.7608], ["Ga", 0.5515, 0.3294, 0.8327], ["Al", 0.3028, 0.7542, 0.9346], ["Ga", 0.0442, 0.8162, 0.8288], ["O", 0.5164, 0.5559, 0.6518], ["O", 0.9803, 0.5395, 0.9646], ["Ga", 0.9187, 0.0789, 0.8439], ["Ga", 0.5207, 0.5055, 0.8833], ["Ga", 0.0005, 0.5007, 0.9288], ["O", 0.4743, 0.5852, 0.9123], ["Ga", 0.687, 0.685, 0.6711], ["Ga", 0.5771, 0.5964, 0.815], ["Ga", 0.0134, 0.3901, 0.6838], ["Ga", 0.0473, 0.0131, 0.7332], ["O", 0.9181, 0.7278, 0.7981], ["O", 0.2851, 0.8859, 0.6981], ["Ga", 0.2557, 0.8811, 0.7371], ["Ga", 0.6345, 0.4843, 0.946], ["O", 0.8246, 0.1671, 0.6486], ["O", 0.1451, 0.1733, 0.7581], ["O", 0.3, 0.8949, 0.9099], ["O", 0.8781, 0.2336, 0.7578], ["O", 0.7563, 0.6797, 0.7509], ["O", 0.1777, 0.5705, 0.8037], ["O", 0.1005, 0.1985, 0.8572], ["Ga", 0.7548, 0.2059, 0.7887], ["O", 0.3108, 0.747, 0.7457], ["O", 0.3496, 0.4792, 0.7043], ["Ga", 0.0291, 0.4183, 0.8239], ["O", 0.195, 0.828, 0.6488], ["Ga", 0.1142, 0.0525, 0.9276], ["O", 0.6347, 0.6291, 0.8548], ["O", 0.2014, 0.4274, 0.751], ["O", 0.2402, 0.3708, 0.9005], ["O", 0.0708, 0.8531, 0.7386], ["Ga", 0.9807, 0.2004, 0.9435], ["Al", 0.4696, 0.7847, 0.7642], ["O", 0.6372, 0.4647, 0.9062], ["Ga", 0.333, 0.0109, 0.9404], ["Al", 0.2893, 0.5783, 0.7288], ["O", 0.7996, 0.6264, 0.6506], ["Ga", 0.267, 0.3126, 0.7316], ["O", 0.838, 0.0868, 0.807], ["Al", 0.8113, 0.5032, 0.6762], ["O", 0.378, 0.0397, 0.7596], ["O", 0.0093, 0.1257, 0.91], ["Ga", 0.857, 0.8284, 0.941], ["O", 0.6883, 0.8284, 0.9585], ["O", 0.2077, 0.1494, 0.7075], ["O", 0.9743, 0.0284, 0.9614], ["O", 0.8362, 0.3593, 0.6992], ["O", 0.3089, 0.6388, 0.6534], ["Ga", 0.1066, 0.614, 0.8756], ["Ga", 0.8375, 0.5324, 0.7927], ["O", 0.8706, 0.1963, 0.8651], ["O", 0.9169, 0.5319, 0.8963], ["O", 0.8151, 0.1705, 0.9622], ["O", 0.2394, 0.3509, 0.6495], ["O", 0.025, 0.8632, 0.9282], ["Ga", 0.9862, 0.1614, 0.7763], ["O", 0.001, 0.5059, 0.654], ["O", 0.4561, 0.6295, 0.751], ["O", 0.0287, 0.2374, 0.6885], ["Al", 0.8244, 0.8006, 0.7797], ["Ga", 0.1458, 0.6887, 0.6777], ["O", 0.2663, 0.1063, 0.9609], ["Ga", 0.2494, 0.455, 0.7898], ["O", 0.3026, 0.7403, 0.8618], ["Ga", 0.8681, 0.0505, 0.6736], ["O", 0.6667, 0.3473, 0.9618], ["Ga", 0.6469, 0.9254, 0.814], ["O", 0.1588, 0.3325, 0.9606], ["Al", 0.4111, 0.884, 0.8841], ["Al", 0.3253, 0.9851, 0.666], ["O", 0.4998, 0.0404, 0.6532], ["Ga", 0.2714, 0.7366, 0.8227], ["Ga", 0.2576, 0.2345, 0.8784], ["O", 0.477, 0.8344, 0.9149], ["O", 0.6297, 0.9242, 0.7549], ["Ga", 0.8322, 0.3546, 0.7389], ["O", 0.8611, 0.3862, 0.8075], ["O", 0.3965, 0.4841, 0.8108], ["O", 0.6799, 0.7749, 0.8009], ["O", 0.7054, 0.5486, 0.702], ["O", 0.4672, 0.4591, 0.9608], ["O", 0.2989, 0.1231, 0.6531], ["O", 0.5099, 0.0571, 0.9586], ["Ga", 0.4118, 0.0234, 0.8002], ["O", 0.7353, 0.8567, 0.6522], ["O", 0.6839, 0.3246, 0.8563], ["Ga", 0.7041, 0.9134, 0.7206], ["O", 0.2727, 0.1209, 0.9043], ["O", 0.0833, 0.4447, 0.8618], ["O", 0.6943, 0.24, 0.9071], ["O", 0.5983, 0.0709, 0.807], ["O", 0.95, 0.8989, 0.8465], ["O", 0.0448, 0.6638, 0.8426], ["Ga", 0.5787, 0.577, 0.7299], ["Ga", 0.5877, 0.7665, 0.9245], ["O", 0.0128, 0.0464, 0.6512], ["O", 0.3365, 0.635, 0.9573], ["Ga", 0.7769, 0.8055, 0.8659], ["O", 0.6929, 0.3358, 0.6552], ["O", 0.6583, 0.4831, 0.8074], ["O", 0.1554, 0.5551, 0.7025], ["O", 0.9698, 0.6482, 0.6941], ["O", 0.9203, 0.968, 0.7671], ["O", 0.7227, 0.9269, 0.8514], ["O", 0.9803, 0.3338, 0.9181], ["O", 0.6158, 0.7304, 0.7043], ["O", 0.4458, 0.2068, 0.8039], ["O", 0.8976, 0.5338, 0.7541], ["Ga", 0.679, 0.1985, 0.9455], ["Al", 0.0489, 0.2924, 0.8858], ["O", 0.7858, 0.6482, 0.9595], ["Ga", 0.9003, 0.6728, 0.7286], ["O", 0.4474, 0.8089, 0.8023], ["Ga", 0.6928, 0.1592, 0.8698], ["Ga", 0.4853, 0.2438, 0.7628], ["O", 0.4565, 0.3719, 0.7435], ["O", 0.7531, 0.8025, 0.9056], ["Al", 0.3529, 0.5156, 0.6667], ["O", 0.8884, 0.9605, 0.7087], ["O", 0.2607, 0.8367, 0.9637], ["O", 0.2402, 0.8893, 0.8149]]}, "definitions": "The barrier for holes is the channel's valence edge less the insulator's, and that for electrons is the insulator's conduction edge less the channel's. By our own rule, the glass's valence edge passes over one filled level for every 20 anions, which in oxides usually puts it 0.2 to 0.7 eV under the highest, and with nitrogen can put it further. Its conduction edge passes over up to as many empty levels that are spread over fewer than ten atoms.", "run_times": ["r²SCAN and HSE06 on the channel's crystal (4 atoms): 11 s on 16 vCPUs (Intel Xeon).", "melt, quench and vibrations of the glass with PET-MAD, 6 runs (125 atoms): 2,249 to 2,821 s each on 4 vCPUs (AMD EPYC).", "r²SCAN relaxation of the glass in the DFT code, 6 runs (125 atoms): 115 to 425 s each on 16 vCPUs (AMD EPYC, Intel Xeon).", "levels of the glass in the DFT code, once with HSE06 and twice with dielectric-dependent PBE0, 6 runs (125 atoms): 427 to 849 s each on 16 vCPUs (AMD EPYC, Intel Xeon).", "melt and quench of the insulator on the channel with PET-MAD, 10 runs (302 atoms): 1,309 to 2,416 s each on 16 vCPUs (AMD EPYC, Intel Xeon).", "r²SCAN relaxation of the stack in the DFT code, 10 runs (392 atoms): 257 to 1,077 s each on 16 vCPUs (AMD EPYC, Intel Xeon)."]}